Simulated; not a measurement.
{"property": "core-level binding energies and their shifts (XPS)", "surface": "bare TiN(100)", "species": "The face's own top atoms, with nothing added.", "structure_from": "r²SCAN+rVV10 in our DFT code relaxed it.", "series": ["Core levels of the bare (100) faces of cubic nitrides and carbides, changing the compound", "Core levels of the metals, nitrides and oxides that meet in selective deposition, changing the surface"], "slab": "The slab was cut from the bulk crystal, with 4 atomic layers. The lowest 2 are held at the bulk's places. Here its cell has 52 Ti and 52 N in all, on 1.16 nm².", "definition": "A binding energy is the energy that takes one electron out of that atom's core shell, with the other electrons relaxed and the nuclei held, as in the main line of an X-ray photoelectron spectrum (XPS). It counts from the Fermi level. For a shift from a gas, the clean face's work function is added. A shift is this line less the other, so that a positive one is a higher binding energy. Its initial-state part is the change in the depth of the shell's Kohn–Sham level without a hole, and its final-state part is the rest, which is negative where the hole is better screened. Satellites, multiplets and vibrations are left out.", "method": "Plane-wave PAW DFT in VASP 6.6.1, in r²SCAN, RPBE and PBEsol, all on that one structure, with a cutoff of 450 eV, real-space projectors, Gaussian smearing of 0.15 eV, a Γ-centred 3×3 mesh, and the Coulomb kernel cut off across the vacuum. The PAW files are Ti_sv and N_GW. Each energy is the difference of two self-consistent total energies, with and without the hole (ΔSCF). The hole is spherical and has no spin, and the rest of the core is frozen. The runs have no spin. The electron goes to the Fermi level. Our own classical correction, for a charge and its mirror image with the calculated dipole, takes out the repulsion of the hole's periodic images. Charges are Bader's, from critic2, and count the hole's own. They're only a rough guide to a shift, since a hole makes its atom's basin swell, and the border between two atoms of one element moves easily. A bond here is a distance within about 0.4 Å of the sum of two covalent radii.", "scale": "The calculation gives only differences, so each functional is made to match one measured line of each element, which no shift depends on: N 1s at 405.52 eV in NH3 gas (as given by Jana and Herbert, 2023); Ti 2p3/2 at 453.8 eV from the Fermi level in titanium (as given by the X-Ray Data Booklet).", "known_errors": "Our lab check was on faces of metals, clean and with atoms or small molecules. r²SCAN missed 19 measured shifts of the substrate's own top atoms by 0.07 eV on average, or 20% of their mean size (RPBE by 0.06 eV and PBEsol by 0.06 eV), and by 0.1 at most, and had the right sign in 15 of the 15 of 0.2 eV or more. It missed 34 binding energies by 0.20 eV on average, or 0.05% (RPBE by 0.26 eV and PBEsol by 0.27 eV), and by 0.7 at most. In a change of those from one species or surface to another it missed by 0.29 eV, or 23% of the changes' mean size. That met our own marks. It had no case like this one, with such a species on this sort of substrate, so these values' errors may be larger. The scale of Ti is set in a metallic crystal, and carries over to other materials less well. On such scales r²SCAN's binding energies of gases were off from measurements by -0.1 to +0.1 eV for Sn, -1.2 to -0.3 eV for Ti, -1.1 to -0.3 eV for Cr, +0.3 to +0.4 eV for Fe and +0.2 to +0.9 eV for Co (at most 0.3%), and no other element was tested. A distance between such a line and another element's has that error too, and shifts between like compounds should be surer. On the molecules by which we chose the PAW files, r²SCAN's shifts differed on average from those of all-electron PySCF, whose whole core relaxes, by 0.04 eV for N (1%; 8 molecules; 0.02 eV in the final-state part alone) and 0.09 eV for Ti (3%; 3 molecules; 0.10 eV in the final-state part alone). In tests on Al, Cu or Ru, a line moved by 0.02 eV on average and 0.07 at most with the holes twice as far apart, at the same coverage (6 holes, in PBEsol); by 0.01 eV on average and 0.02 at most with a finer k-mesh (6 holes, in PBEsol); by 0.04 eV on average and 0.14 at most with a cutoff of 600 eV and exact projectors (6 holes, in r²SCAN). At the top of a tall species the holes' distance moved one by 0.11 eV. No thicker slab of a metal was tested. A line also depends on its structure: bonds 0.02 Å shorter moved one molecule's Hf 4f by 0.22 eV.", "substrate": {"about": "Its own lines are of a hole in a supercell of 128 atoms of the bulk crystal, at the slab's calculated lattice. The scales' crystals have lattices of their own, so even a pure metal's line can differ a little from the one that sets its scale.", "binding_energy_eV": {"Ti 2p3/2": {"r²SCAN": 454.73, "RPBE": 454.75, "PBEsol": 454.76}, "N 1s": {"r²SCAN": 397.22, "RPBE": 397.22, "PBEsol": 397.43}}, "clean_face's_work_function_eV": {"r²SCAN": 2.71, "RPBE": 2.63, "PBEsol": 2.91}}, "lines": [{"line": "N 1s", "atom": "N1", "which_is": "N bonded to 5 Ti", "atoms_like_it_with_itself": 13, "bond_lengths_ang": {"Ti": [2.12, 2.12, 2.12, 2.12, 2.16]}, "height_over_the_clean_face's_outermost_heavy_atom_ang": 0.0, "binding_energy_eV": {"r²SCAN": 396.83, "RPBE": 396.82, "PBEsol": 397.05}, "shifts": [{"from": "the substrate's own line", "eV": {"r²SCAN": -0.39, "RPBE": -0.39, "PBEsol": -0.39}, "initial-state_part_in_r²SCAN_eV": -0.26, "final-state_part_in_r²SCAN_eV": -0.13}], "in_r²SCAN": {"bader_charge_without_and_with_the_hole_e": [-1.75, -1.48], "correction_for_the_hole's_images_already_included_eV": 0.0}}, {"line": "Ti 2p3/2", "atom": "Ti2", "which_is": "Ti bonded to 5 N", "atoms_like_it_with_itself": 13, "bond_lengths_ang": {"N": [2.0, 2.12, 2.12, 2.12, 2.12]}, "height_over_the_clean_face's_outermost_heavy_atom_ang": -0.2, "binding_energy_eV": {"r²SCAN": 454.8, "RPBE": 454.79, "PBEsol": 454.79}, "shifts": [{"from": "the substrate's own line", "eV": {"r²SCAN": 0.07, "RPBE": 0.04, "PBEsol": 0.03}, "initial-state_part_in_r²SCAN_eV": 0.11, "final-state_part_in_r²SCAN_eV": -0.04}], "in_r²SCAN": {"bader_charge_without_and_with_the_hole_e": [1.81, 1.44], "correction_for_the_hole's_images_already_included_eV": 0.0}}, {"line": "N 1s", "atom": "N3", "which_is": "N bonded to 6 Ti", "atoms_like_it_with_itself": 13, "bond_lengths_ang": {"Ti": [2.0, 2.11, 2.11, 2.11, 2.11, 2.13]}, "height_over_the_clean_face's_outermost_heavy_atom_ang": -2.2, "binding_energy_eV": {"r²SCAN": 397.44, "RPBE": 397.44, "PBEsol": 397.66}, "shifts": [{"from": "the substrate's own line", "eV": {"r²SCAN": 0.22, "RPBE": 0.23, "PBEsol": 0.22}, "initial-state_part_in_r²SCAN_eV": 0.18, "final-state_part_in_r²SCAN_eV": 0.04}], "in_r²SCAN": {"bader_charge_without_and_with_the_hole_e": [-1.8, -1.51], "correction_for_the_hole's_images_already_included_eV": 0.0}}, {"line": "Ti 2p3/2", "atom": "Ti4", "which_is": "Ti bonded to 6 N", "atoms_like_it_with_itself": 13, "bond_lengths_ang": {"N": [2.11, 2.11, 2.11, 2.11, 2.12, 2.16]}, "height_over_the_clean_face's_outermost_heavy_atom_ang": -2.2, "binding_energy_eV": {"r²SCAN": 454.55, "RPBE": 454.6, "PBEsol": 454.61}, "shifts": [{"from": "the substrate's own line", "eV": {"r²SCAN": -0.18, "RPBE": -0.15, "PBEsol": -0.15}, "initial-state_part_in_r²SCAN_eV": -0.17, "final-state_part_in_r²SCAN_eV": -0.01}], "in_r²SCAN": {"bader_charge_without_and_with_the_hole_e": [1.75, 1.37], "correction_for_the_hole's_images_already_included_eV": 0.0}}], "agreement_of_the_functionals": {"shifts_whose_sign_they_agree_on": 3, "shifts_whose_sign_they_disagree_on": 0, "other_shifts_within_0.1_eV_of_zero_in_one_or_more": 1, "their_mean_span": "0.02 eV, or 9% of the shifts' mean size"}, "structure": {"about": "In Å, with z along the outward normal. The atoms with lines are numbered, and the slab's nearest atoms follow.", "cell_ang": [[10.77, 0.0, 0.0], [0.0, 10.77, 0.0], [0.0, 0.0, 17.0]], "atoms": ["N1 0.00 0.00 0.00", "Ti2 -3.73 -2.90 -0.15", "N3 -2.90 3.73 -2.15", "Ti4 -4.14 -0.83 -2.16", "N -3.73 -2.90 -2.15", "Ti -2.90 3.73 -0.15", "Ti -4.97 3.31 -2.16", "Ti -3.31 -4.97 -2.16", "Ti -2.48 1.66 -2.16", "Ti -0.83 4.14 -2.16", "N -6.21 -1.24 -2.15", "N -2.07 -0.41 -2.15", "N -4.56 1.24 -2.15", "N -4.14 -0.83 -4.28", "Ti 2.07 0.41 -0.15", "Ti -2.07 -0.41 -0.15", "Ti 0.42 -2.07 -0.15", "Ti -0.41 2.07 -0.15", "N -5.80 -3.31 0.00", "N -4.14 -0.83 0.00", "N -3.31 -4.97 0.00", "N -1.66 -2.49 0.00", "Ti -2.90 3.73 -4.28", "Ti 0.00 0.00 -2.16", "Ti -5.80 -3.31 -2.16", "Ti -1.66 -2.49 -2.16", "Ti -6.21 -1.24 -0.15", "Ti -4.56 1.24 -0.15"]}, "run_times": ["the ground state of a slab in VASP, in PBEsol and then RPBE and then r²SCAN (104 atoms): 1,942 s on 16 vCPUs (AMD EPYC).", "a core hole of a slab in VASP, in PBEsol and then RPBE and then r²SCAN, 4 runs (104 atoms): 2,042 to 3,955 s each on 16 vCPUs (AMD EPYC).", "a ground state or a core hole in VASP, with no result as it ran out of memory: 20 s on 16 vCPUs (Intel Xeon).", "the ground state of a crystal in VASP, in PBEsol and then RPBE and then r²SCAN (128 atoms): 4,989 s on 32 vCPUs (Intel Xeon).", "a core hole of a crystal in VASP, in PBEsol and then RPBE and then r²SCAN, 2 runs (128 atoms): 7,140 to 7,845 s each on 16 vCPUs (AMD EPYC, Intel Xeon)."]}